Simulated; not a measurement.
{"step": "CF2C(O)CC(CF3)O* → CF3C(O)CC(CF)O* + F*", "face": "θ-CuAl₂(001)", "about": "Part of a network of reactions for the thermal atomic layer deposition of CuAl2 on itself. The slab was cut from the crystal at rev-vdW-DF2's lattice (a = 6.044, c = 4.870 Å), and is 7.1 Å thick, with its lowest 55% of atoms held and Al outermost. In rev-vdW-DF2 it had the lowest surface energy of 29 endings of 9 low-index faces that aren't polar, each in its smallest cell, at chemical potentials midway between those of the film's equilibria with its two neighbouring solids. In rev-vdW-DF2's tests of this slab with Cl, CO and an adatom, a finer k-mesh than the energies' moved an energy of adsorption by up to 0.07 eV (5.8%), a wider cell (where the site was the same) by 0.02 eV (1.8%), and more held layers by 0.10 eV (8.0%), where the percentages are of those energies' mean size. The film is taken to be this form of the crystal, though it may grow in another, or be amorphous.", "method": "Plane-wave PAW DFT in our DFT code. rev-vdW-DF2 made the structures and vibrations, from starts that learned potentials proposed, and r²SCAN+rVV10, optB88-vdW and RPBE are single points on those structures. optB88-vdW is close kin to rev-vdW-DF2, so their agreement shows little, and RPBE has no dispersion, so it binds large fragments too weakly. A star marks what is adsorbed. Each fragment is alone in its cell on a clean face, where a film that grows is crowded and rough. Energies are electronic, with no zero-point energy unless they say so. The slab is Al80Cu30, with its lowest 60 atoms held, in a cell of 1.83 nm² by 25 Å, with a dipole correction. Its k-mesh is 2×2 shifted for structures and 3×3 for energies, which are extrapolated from a Gaussian smearing of 0.2 eV. Each energy had a search for lower electronic states. rev-vdW-DF2's also tested for a magnet, and the other methods have spin only where it found one. Wavenumbers are with the slab held still, so by the reduced mass the stretch of a bond to one of its atoms is too low, by up to about half where that atom is much the lighter. Reactants and products are each at their lowest found, and apart, from runs that aren't among those timed here. Atoms count as bonded within 1.22 times the sum of their covalent radii plus 0.1 Å, and hollows of different stacking aren't told apart.", "search": "The learned potential PET-MAD began 18 scans and 40 guesses with the bonds half made, and refined the lowest, which it also tried at 24 other places. Another learned potential climbed from 32 copies of the lowest tops. DFT tried 3 of the lowest paths, and a lower one may exist. Moves between sites and conformers are taken to be faster than the step. One calculator jumped between all these structures, which is the likely cause of any warning on its trajectory's energy.", "known_errors": ["Against 15 barriers of small molecules on Ru, Rh, Ir and NiAl, derived from measurements (three are those of functionals that match molecular beams, one of them RPBE), the mean absolute error was 0.41 eV (46% of the mean size) in rev-vdW-DF2, 0.50 (55%) in r²SCAN+rVV10, 0.35 (39%) in optB88-vdW and 0.16 (18%) in RPBE. On average rev-vdW-DF2 put the 7 from the gas 0.56 eV (77%) too low, the 5 splittings on the surface 0.29 eV (31%) too low and the 3 recombinations 0.28 eV (22%) too high. In rev-vdW-DF2, 29 differences between them of over 0.2 eV (0.87 on average) were 58% off, and 86% had the right sign. So rev-vdW-DF2 missed our pass mark (0.2 eV and 25%, with differences under 50% off and 85% right in sign). RPBE met it. Trends between faces are barely tested. No measured case had a halogen, a precursor or a large ligand, or was on Mo or a silicide.", "A random 162 steps were searched again on PET-MAD alone, about three times as hard and from another seed. In rev-vdW-DF2 its top was over 0.1 eV lower (about 14% of a typical barrier) in 24, and that much higher in 11. Only 10 of the lower ones were converged saddles that lead to the products, and those were at most 0.5 eV lower.", "As a test of the program alone, VASP made r²SCAN+rVV10 single points on the same structures for 1099 steps of smaller fragments without spin. Its barriers differed from our DFT code's by a mean 0.004 eV (0.6% of their mean size), and by at most 0.03."], "outcome": "The top is a saddle that was converged on DFT's forces, with a negative curvature along its mode. DFT relaxations from its two sides gave the structures before and after it. Those could stop at 0.05 eV/Å, so either may be a shelf and no true minimum.", "top_above_the_reactants_eV": {"rev-vdW-DF2": 0.33, "r²SCAN+rVV10": 0.27, "optB88-vdW": 0.32, "RPBE": 0.38, "range": "0.11 eV, 34% of their mean size (0.06 eV without RPBE)"}, "reaction_energy_eV": {"rev-vdW-DF2": -1.71, "r²SCAN+rVV10": -1.84, "optB88-vdW": -1.87, "RPBE": -1.93, "range": "0.22 eV, 12% of their mean size (0.16 eV without RPBE)", "signs": "agree"}, "rates": {"about": "By transition-state theory, at kT/h over the highest in free energy of the top and the two sides, with no tunnelling, diffusion or count of equivalent paths. Where two fragments meet, a constant is per site, and is to be multiplied by both coverages. The adsorbate's atoms vibrate harmonically on a rigid slab, with imaginary modes and those under 50 cm⁻¹ raised to that, which understates the entropy of what is loosely bound.", "°C": [200, 300, 400], "forward": {"rev-vdW-DF2_zero_point_change_to_the_top_eV": -0.04, "rev-vdW-DF2_prefactor_over_the_top_at_300_°C_per_s": "4.7e+12", "log10_rate_constant_per_s": {"rev-vdW-DF2": [9.6, 10.2, 10.6], "r²SCAN+rVV10": [10.2, 10.6, 11.0], "optB88-vdW": [9.7, 10.2, 10.6], "RPBE": [9.0, 9.7, 10.2], "range": [1.2, 0.9, 0.8], "range_without_RPBE": [0.6, 0.4, 0.4]}}, "backward": {"rev-vdW-DF2_zero_point_change_to_the_top_eV": -0.01, "rev-vdW-DF2_prefactor_over_the_top_at_300_°C_per_s": "6.5e+11", "log10_rate_constant_per_s": {"rev-vdW-DF2": [-9.7, -6.0, -3.3], "r²SCAN+rVV10": [-10.5, -6.6, -3.9], "optB88-vdW": [-11.4, -7.3, -4.5], "RPBE": [-12.6, -8.4, -5.4], "range": [2.9, 2.4, 2.1], "range_without_RPBE": [1.7, 1.3, 1.2]}}}, "in_rev-vdW-DF2": {"apart": {"CF2C(O)CC(CF3)O*": "O to 1 Al; C to 1 Al (×2); C to 2 Al; O to 2 Al", "F*": "F to 1 Al", "CF3C(O)CC(CF)O*": "O to 1 Al (×2); C to 1 Al (×2); F to 1 Al"}, "along_the_path": {"before": {"eV_against_the_top_on_the_structures_mesh": -0.19, "parting_C10–F12_Å": 1.39, "bonded": "O to 1 Al; C to 1 Al (×2); C to 2 Al; O to 2 Al"}, "top": {"eV_against_the_top_on_the_structures_mesh": 0.0, "parting_C10–F12_Å": 1.64, "bonded": "O to 1 Al; C to 1 Al (×2); C to 2 Al; O to 2 Al; F to 1 Al"}, "after": {"eV_against_the_top_on_the_structures_mesh": -1.27, "parting_C10–F12_Å": 2.8, "bonded": "O to 1 Al; C to 1 Al (×2); C to 1 Al and 1 Cu; C to 2 Al; O to 2 Al; F to 2 Al"}}, "at_the_top": {"bonds_to_the_slab_Å": {"O1–Al(s)": [1.82], "C3–Al(s)": [2.02], "C4–Al(s)": [2.08, 2.49], "O5–Al(s)": [1.83, 1.93], "C10–Al(s)": [2.05], "F12–Al(s)": [1.97]}, "own_bonds_Å": {"O1–C2": 1.35, "C2–C3": 1.37, "C3–C4": 1.5, "C4–O5": 1.51, "C4–C6": 1.51, "C6–F7": 1.37, "C6–F8": 1.35, "C6–F9": 1.36, "C2–C10": 1.5, "C10–F11": 1.34, "C10–F12": 1.64}, "bader_charge_e": -4.08, "bader_charges_e": {"O1": -1.3, "C2": 0.58, "C3": -0.62, "C4": -0.14, "O5": -1.41, "C6": 1.71, "F7": -0.64, "F8": -0.63, "F9": -0.62, "C10": 0.35, "F11": -0.64, "F12": -0.72}, "work_function_eV": {"clean": 4.06, "with_it": 4.71}, "largest_move_of_a_slab_atom_Å": 0.82, "wavenumbers_cm-1": "115i 49 59 61 122 149 167 189 203 251 257 285 308 335 358 392 434 459 462 518 541 603 632 656 703 751 793 849 950 1002 1050 1094 1111 1188 1209 1469", "structure_Å": "O1 0.00 0.00 2.02; C2 -0.74 -1.12 2.08; C3 -0.28 -2.40 1.89; C4 1.16 -2.80 1.77; O5 1.06 -4.18 1.16; C6 1.91 -2.95 3.07; F7 3.15 -3.50 2.86; F8 2.09 -1.75 3.66; F9 1.29 -3.76 3.97; C10 -2.23 -1.00 1.95; F11 -2.95 -1.32 3.04; F12 -2.56 0.60 1.85; Al(s) 0.07 0.57 0.29; Al(s) -0.75 -3.84 0.56; Al(s) 2.00 -1.66 0.24; Al(s) 2.28 -4.75 -0.08; Al(s) -2.70 -1.73 0.09; Al(s) -2.72 1.34 0.04"}}, "notes": ["Whatever has over nine atoms other than H is in a wider cell than the rest. Each energy is taken against its own cell's clean slab."], "doubts": ["Some of these results are doubtful; see the notes after them."], "notes_on_the_results": {"doubts": ["CF3C(O)CC(CF)O* moves an atom of the slab by 0.89 Å, so it doesn't simply lie on the face as that was cut.", "The top moves an atom of the slab by 0.82 Å, so it doesn't simply lie on the face as that was cut."]}, "run_times": ["a search for a fragment's poses with the learned potential PET-MAD (122 atoms): 1,498 s on 16 vCPUs (AMD EPYC).", "a search for a step's saddles with the learned potential PET-MAD (122 atoms): 2,484 s on 16 vCPUs (AMD EPYC).", "rev-vdW-DF2 search for a saddle and its ends in our DFT code, with the learned potential PET-MAD choosing the steps (122 atoms): 1,508 s on 16 vCPUs (AMD EPYC).", "rev-vdW-DF2 relaxation of a slab in our DFT code (110 atoms): 31 s on 16 vCPUs (AMD EPYC).", "rev-vdW-DF2 single point on a slab in our DFT code, with a search for lower electronic states, 3 runs (110 to 122 atoms): 31 to 292 s each on 16 vCPUs (AMD EPYC).", "r²SCAN+rVV10 single point on a slab in our DFT code, with a search for lower electronic states, 2 runs (110 to 122 atoms): 165 to 236 s each on 16 vCPUs (AMD EPYC).", "optB88-vdW single point on a slab in our DFT code, with a search for lower electronic states, 2 runs (110 to 122 atoms): 66 to 115 s each on 16 vCPUs (AMD EPYC).", "RPBE single point on a slab in our DFT code, with a search for lower electronic states, 2 runs (110 to 122 atoms): 41 to 79 s each on 16 vCPUs (AMD EPYC).", "searches for saddles and their ends with a learned potential, and not DFT (122 atoms): 24 s on one shared H100.", "rev-vdW-DF2 force constants of an adsorbate by finite differences in our DFT code, 2 runs (122 atoms): 956 to 1,020 s each on 16 vCPUs (AMD EPYC)."]}